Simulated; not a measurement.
{"formula": "Ba2Si", "space_group": "Pnma", "property": "Seebeck coefficient against doping and temperature", "of": {"carriers": "holes"}, "method": {"name": "Boltzmann equation at a constant relaxation time, on HSE06's bands with spin–orbit coupling, as our own script fitted them to its levels and r²SCAN's", "program": "The DFT code and BoltzTraP2 26.3.1", "known_error": "In our tests on 16 doped crystals with gaps under 1 eV in r²SCAN, it missed 66 measured coefficients by 20 μV/K in the median, and nine in ten by under 70. Our checks add no k-points between the lines that a note describes, so a value can occasionally be off by several times what they show, above all where many bands cross near an edge, as in a supercell."}, "notes": ["The undoped values hang on the gap, and the coefficient above all on the assumption that electrons and holes have the same relaxation time. At 300 K they hold only for a perfect crystal, since a real one's defects can outnumber so few carriers.", "Each mass is that of one parabolic band with as many holes and the same conductivity or Seebeck coefficient. Those are of the holes alone, and count the undoped crystal's own among them.", "The values without an axis are for grains of all orientations side by side.", "While one sign of carrier conducts, the coefficient depends on how the relaxation time changes with energy, and not on its length. The second set of values has scattering in proportion to the density of states, which in doped crystals missed measurements by more, nearly always falling short, and sometimes had the wrong sign.", "Doping only moves the Fermi level in the static crystal's bands, which is crude at 10²¹ per cm³. Phonon drag and polarons are left out, and whether the crystal can be so doped or so heated isn't calculated."], "caution": "Some of these results are doubtful; see the notes after them.", "structure": {"cell": {"a": 8.465, "b": 5.411, "c": 10.121}, "sites": [["Ba", "4c", 0.0189, 0.25, 0.1715], ["Ba", "4c", 0.1464, 0.25, 0.5835], ["Si", "4c", 0.2492, 0.25, 0.9003]], "relaxed_in": "r²SCAN", "starting_structure": "a calculated one from the Materials Project"}, "values": {"net_doping_per_cm3": [1e+18, 1e+19, 1e+20, 1e+21], "seebeck_coefficient_microvolt_per_K": {"300 K": [418, 227, 81, 56], "600 K": [146, 316, 161, 94], "900 K": [-23, 149, 237, 128]}, "seebeck_coefficient_with_scattering_by_density_of_states_microvolt_per_K": {"300 K": [371, 183, 49, -59], "600 K": [-22, 240, 88, -58], "900 K": [-118, -5, 129, -18]}, "seebeck_coefficient_by_axis_microvolt_per_K": {"a": {"300 K": [429, 238, 91, 74], "600 K": [7, 331, 195, 116], "900 K": [-91, 92, 270, 147]}, "b": {"300 K": [412, 221, 75, 43], "600 K": [209, 307, 146, 76], "900 K": [34, 186, 217, 110]}, "c": {"300 K": [441, 248, 92, null], "600 K": [107, 335, 180, null], "900 K": [null, null, null, null]}}, "conductivity_over_relaxation_time_1e18_per_ohm_m_s": {"300 K": [0.063, 0.61, 5.4, 27], "600 K": [0.13, 0.53, 4.5, 23], "900 K": [0.66, 0.71, 3.2, 19]}, "conductivity_over_relaxation_time_by_axis_1e18_per_ohm_m_s": {"a": {"300 K": [0.028, 0.27, 2.7, 24], "600 K": [0.09, 0.27, 2.5, 19], "900 K": [0.52, 0.5, 2.1, 15]}, "b": {"300 K": [0.13, 1.3, 10, 38], "600 K": [0.24, 1.0, 8.5, 34], "900 K": [1.0, 1.2, 5.7, 28]}, "c": {"300 K": [0.027, 0.27, 2.9, null], "600 K": [0.073, 0.27, 2.6, null], "900 K": [0.43, 0.43, null, null]}}, "undoped_seebeck_coefficient_microvolt_per_K": {"300 K": -72, "600 K": -29, "900 K": -44}, "undoped_seebeck_coefficient_with_scattering_by_density_of_states_microvolt_per_K": {"300 K": -309, "600 K": -155, "900 K": -128}, "undoped_seebeck_coefficient_by_axis_microvolt_per_K": {"a": {"300 K": -352, "600 K": -161, "900 K": -110}, "b": {"300 K": 70, "600 K": 51, "900 K": 13}, "c": {"300 K": -128, "600 K": -82, "900 K": null}}, "undoped_conductivity_over_relaxation_time_1e18_per_ohm_m_s": {"300 K": 0.0021, "600 K": 0.13, "900 K": 0.66}, "undoped_conductivity_over_relaxation_time_by_axis_1e18_per_ohm_m_s": {"a": {"300 K": 0.0017, "600 K": 0.1, "900 K": 0.53}, "b": {"300 K": 0.0037, "600 K": 0.21, "900 K": 1.0}, "c": {"300 K": 0.00097, "600 K": 0.073, "900 K": 0.44}}, "undoped_carriers_of_each_sign_per_cm3": {"300 K": 1.4e+16, "600 K": 1.1e+18, "900 K": 7.2e+18}, "fermi_level_below_the_valence_band_top_eV": {"300 K": [-0.06, 0.0, 0.12, 0.33], "600 K": [-0.16, -0.06, 0.09, 0.29], "900 K": [-0.2, -0.15, 0.01, 0.24]}, "conductivity_mass_in_electron_masses": {"300 K": [0.45, 0.46, 0.53, 1.0], "600 K": [0.54, 0.55, 0.62, 1.2], "900 K": [0.79, 0.79, 0.88, 1.5]}, "seebeck_mass_in_electron_masses": {"300 K": [0.56, 0.56, 0.61, 1.9], "600 K": [0.64, 0.65, 0.73, 1.7], "900 K": [0.9, 0.91, 1.0, 1.6]}, "highest_power_factor_over_relaxation_time_1e10_W_per_m_K2_s": {"300 K": null, "600 K": 20, "900 K": 31}, "doping_at_that_power_factor_per_cm3": {"300 K": null, "600 K": 1e+21, "900 K": 1e+21}, "seebeck_coefficient_at_that_power_factor_microvolt_per_K": {"300 K": null, "600 K": 94, "900 K": 128}, "with_a_coefficient_of_at_least_100_microvolt_per_K": {"highest_power_factor_over_relaxation_time_1e10_W_per_m_K2_s": {"300 K": 3.8, "600 K": null}, "doping_at_that_power_factor_per_cm3": {"300 K": 4e+19, "600 K": null}, "seebeck_coefficient_at_that_power_factor_microvolt_per_K": {"300 K": 134, "600 K": null}}, "gap_of_these_bands_eV": 0.32}, "ground_state": {"method": "r²SCAN", "program": "dft", "energy_above_hull_meV_per_atom": 0, "magnetic_order": "none"}, "notes_on_the_results": {"notes": ["The bands are r²SCAN's, corrected by a fit to HSE06's own levels at 36 k-points. Near the edges the fit misses a point that is left out of it by about 8 meV, on average.", "The bands have a gap of 0.32 eV, against a gap of 0.16 eV in r²SCAN with spin–orbit coupling. HSE06 was made self-consistent on a thin k-mesh, which can widen a narrow gap by about 0.05 eV.", "Within 0.3 eV of their top, the valence bands have maxima at Γ (one valley), at a point near k = (0, 0.4, 0) (2 valleys, 0.24 eV lower) and at a point near k = (0.17, 0, 0.33) (4 valleys, 0.29 eV lower). Here k is in the reciprocal axes of the conventional cell. Valleys with a barrier of under 15 meV between them count as one. Where two bands cross, the interpolation can make the crossing look like a valley.", "The sums count the calculated bands' states within 1.2 eV of the band edges, with BoltzTraP2's limit on the Fermi function's argument (fd._FD_XMAX) set to 60. For the second set, our script finds the mean squared velocity at each energy in bins of 0.005 meV, on up to eight randomly shifted k-meshes.", "BoltzTraP2 interpolated the bands from 286 k-points that symmetry leaves distinct, and misses further points near the edges by about 2 meV. The crystal's lattice planes lie up to 10.1 Å apart, so each k-point near a band edge was put on a line of 12 across the zone, at right angles to those planes. As a check, the sums were repeated with lines of half as many, and with a Fourier series that is smoother from one line to the next, each time with other random shifts. That changes the given tables of Seebeck coefficients and conductivities by 5% or less, with a coefficient's size taken as at least 86 μV/K and at most 500. Any that it changes by over 5%, or doesn't give, is null, as is an axis's coefficient wherever its conductivity is. So is any mass or power factor that rests on one, or itself changes by over 10%, or whose best doping isn't settled.", "The undoped crystal's own electrons and holes change the coefficient by 10 μV/K or more up to 10¹⁹ per cm³ at 600 K and up to 10¹⁹ at 900 K, and the second set's often at heavier doping and lower temperature too. Those values, of which some even have their sign reversed, hang on the gap, and on giving electrons and holes the same relaxation time.", "The highest power factor is sought among the dopings of 10¹⁷ to 10²¹ per cm³ that give the coefficient the carriers' own sign, and leave the Fermi level within 0.5 eV of the gap. At 600 and 900 K it is still rising at one of those limits. At 600 K its coefficient is under 100 μV/K in size, so the carriers' own conduction of heat would leave a poor thermoelectric.", "The remaining notes are on the crystal's structure and ground state.", "In r²SCAN, a gap as narrow as this crystal's is often half the real one, or less."]}, "run_times": {"this_property": ["r²SCAN+SOC single point with band energies, 8 runs (12 atoms, 54 k-points): from 15 s (bands at 9 k-points) to 3.6 min (bands at 90 k-points) on 16 vCPUs, summing to 7.0 min.", "Gaussian-process model of a hybrid's correction to the bands, 3 runs: 1 to 2 s each on 4 vCPUs (AMD EPYC), summing to 4 s.", "HSE06+SOC single point with band energies, 2 runs (12 atoms, 12 k-points, light settings): 3.2 min (bands at 12 k-points) and 6.1 min (bands at 18 k-points) on 16 vCPUs (AMD EPYC).", "BoltzTraP2, band interpolation and Boltzmann transport, 3 runs (12 atoms, 17 bands): from 10 s to 17 s (both of those: 286 irreducible k-points) on 4 vCPUs (AMD EPYC), summing to 38 s.", "BoltzTraP2, band interpolation and search for valleys (12 atoms, 17 bands, 113 irreducible k-points): 3 s on 4 vCPUs (AMD EPYC).", "Together these used 4.4 vCPU-hours."]}}